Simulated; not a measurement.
{"property": "core-level binding energies and their shifts (XPS)", "surface": "bare amorphous InGaZnO₄", "species": "AlEt3 (triethylaluminium), adsorbed whole. Its Al is bonded to 1 O of the surface; 1 of its C is bonded to 1 Zn of the surface.", "structure_from": "r²SCAN+rVV10 in our DFT code relaxed it, after a search with a learned potential. It's the lowest structure found in which the adsorbate stays whole, but the search also met a lower product of a reaction. In that functional it lies at -2.79 eV from the clean slab and the free adsorbate.", "series": ["Core levels after adsorption of compounds of Al on bare amorphous InGaZnO₄, changing the ligands", "Core levels after adsorption of the compounds MEt3 on bare amorphous InGaZnO₄, changing the central atom M"], "slab": "The slab was cut from a glass that the learned potential PET-MAD-S 1.6 quenched from the melt, and that r²SCAN+rVV10 relaxed to zero stress. Its lower part is held, and carries three split water molecules. That potential placed the water, and annealed the slab, and r²SCAN+rVV10 then chose among several forms. Here its cell has 51 O, 12 Zn, 12 In, 12 Ga, 21 H, Al and 6 C in all, on 1.16 nm², which makes 0.86 of the added species per nm². This is one patch of 1.2 nm² of one glass, whose sites differ from each other and from other patches'.", "definition": "A binding energy is the energy that takes one electron out of that atom's core shell, with the other electrons relaxed and the nuclei held, as in the main line of an X-ray photoelectron spectrum (XPS). It counts from the clean face's vacuum level, with the substrate's own lines held where they are on the clean face, as spectra are aligned in practice. A measured spectrum counts from the sample's Fermi level, and so lies several eV lower, so it's the distances between the lines here, the substrate's included, that compare with one. A shift is this line less the other, so that a positive one is a higher binding energy. Its initial-state part is the change in the depth of the shell's Kohn–Sham level without a hole, and its final-state part is the rest, which is negative where the hole is better screened. Satellites, multiplets and vibrations are left out.", "method": "Plane-wave PAW DFT in VASP 6.6.1, in r²SCAN, HSE06 and PBEsol, all on that one structure, with a cutoff of 450 eV, real-space projectors, Gaussian smearing of 0.05 eV, the Γ point, and the Coulomb kernel cut off across the vacuum. The PAW files are O, Zn, In_d, Ga_d, H, Al_GW and C. Each energy is the difference of two self-consistent total energies, with and without the hole (ΔSCF). The hole is spherical and has no spin, and the rest of the core is frozen. The runs have no spin. The electron leaves the slab. Our own classical correction turns the thin slab, with a hole in every cell, into a thick solid with one hole. It treats the hole as a charge in a layered dielectric (after Komsa and Pasquarello, Phys. Rev. Lett. 110, 095505, 2013), whose permittivity is the slab's own answer to a field in r²SCAN. With a hole the bands' fillings are held, with few or no empty bands, so VASP's warnings of too few bands and of their order are expected. The energy is minimised until a step gains under 3 meV, or for at most 16 steps (twice, if those still gain over 30), in PBEsol from the ground state's orbitals, and then in each other functional from the last one's. That aims at the state which grows out of the ground state, though where the hole pulls an empty level down, electrons can drift into it. Charges are Bader's, from critic2, and count the hole's own. They're only a rough guide to a shift, since a hole makes its atom's basin swell, and the border between two atoms of one element moves easily. So a species' gain of Bader electrons overstates what the hole draws from the slab, most of all where its atom is bonded to the surface. A bond here is a distance within about 0.4 Å of the sum of two covalent radii.", "scale": "The calculation gives only differences, so each functional is made to match one measured line of each element, which no shift depends on: Al 2p3/2 at 72.7 eV from the Fermi level in aluminium (as given by Preobrajenski et al., 2021), with HSE06 made to match r²SCAN on AlCl3 gas instead; C 1s at 290.84 eV in CH4 gas (as given by Wang and Chong, 2025); O 1s at 539.9 eV in H2O gas (as given by Ozaki et al., 2016); Zn 2p3/2 at 1021.8 eV from the Fermi level in zinc (as given by the X-Ray Data Booklet), with HSE06 made to match r²SCAN on ZnMe2 gas instead; Ga 2p3/2 at 1116.4 eV from the Fermi level in gallium (as given by the X-Ray Data Booklet), with HSE06 made to match r²SCAN on GaMe3 gas instead; In 3d5/2 at 443.9 eV from the Fermi level in indium (as given by the X-Ray Data Booklet), with HSE06 made to match r²SCAN on InMe3 gas instead. ", "known_errors": "Our lab check was on OH, water and small molecules on oxides, half of them on TiO₂. r²SCAN missed 14 measured shifts between two lines of one element in one sample by 0.30 eV on average, or 11% of their mean size (HSE06 by 0.31 eV and PBEsol by 0.29 eV), and by 1.1 at most, and had the right sign in 14 of the 14 of 0.2 eV or more. It missed 4 distances between lines of unlike elements by 0.34 eV on average, or 0.16% (HSE06 by 0.26 eV and PBEsol by 0.53 eV), and by 0.5 at most. That met our own marks. It had no case like this one, with such a species on this sort of substrate, so these values' errors may be larger. The scale of Al, Zn, Ga and In is set in a metallic crystal, and carries over to other materials less well. On such scales r²SCAN's binding energies of gases were off from measurements by -0.1 to +0.1 eV for Sn, -1.2 to -0.3 eV for Ti, -1.1 to -0.3 eV for Cr, +0.3 to +0.4 eV for Fe and +0.2 to +0.9 eV for Co (at most 0.3%), and no other element was tested. A distance between such a line and another element's has that error too, and shifts between like compounds should be surer. On the molecules by which we chose the PAW files, r²SCAN's shifts differed on average from those of all-electron PySCF, whose whole core relaxes, by 0.15 eV for Al (6%; 6 molecules; 0.09 eV in the final-state part alone), 0.05 eV for C (1%; 10 molecules; 0.03 eV in the final-state part alone), 0.03 eV for O (2%; 8 molecules; 0.05 eV in the final-state part alone), 0.14 eV for Zn (6%; 3 molecules; 0.29 eV in the final-state part alone), 0.04 eV for Ga (2%; 4 molecules; 0.29 eV in the final-state part alone) and 0.04 eV for In (2%; 3 molecules; 0.08 eV in the final-state part alone). In tests on a few insulators and semiconductors, a line moved by 0.03 eV on average and 0.16 at most with the holes twice as far apart, at the same coverage (21 holes, in PBEsol); by 0.03 eV on average and 0.10 at most with a thicker slab (9 holes, in PBEsol); by 0.01 eV on average and 0.08 at most with a finer k-mesh (15 holes, in PBEsol); by 0.03 eV on average and 0.13 at most with a cutoff of 600 eV and exact projectors (9 holes, in r²SCAN). Between our thin slabs of one compound, the distance of the substrate's own lines from each other varies by up to about 0.4 eV (0.7 in SrTiO₃). No shift of a surface species from a free molecule was checked against measurements, and such a one also has the error of the face's vacuum level. The lines are for this coverage, and include the field of the species in the other cells. In three PBEsol tests outside metals, a quarter of the coverage moved a line by 0.14 to 0.37 eV, or 14 to 27% of the species' change to the vacuum level. A line also depends on its structure: bonds 0.02 Å shorter moved one molecule's Hf 4f by 0.22 eV.", "substrate": {"about": "Its own lines are of a hole on one atom near the clean slab's middle, which is only 5 Å under its outermost atoms, moved by their initial-state shifts to the mean of that element's atoms there.", "binding_energy_eV": {"In 3d5/2": {"r²SCAN": 450.38, "HSE06": 450.5, "PBEsol": 450.19}, "Ga 2p3/2": {"r²SCAN": 1123.01, "HSE06": 1123.15, "PBEsol": 1122.76}, "Zn 2p3/2": {"r²SCAN": 1027.16, "HSE06": 1027.3, "PBEsol": 1027.0}, "O 1s": {"r²SCAN": 536.04, "HSE06": 536.05, "PBEsol": 536.09}}, "standard_deviation_of_those_atoms'_levels_in_r²SCAN_eV": {"In": 0.25, "Ga": 0.2, "Zn": 0.23, "O": 0.27}, "electronic_permittivity_in_the_slab's_middle_in_r²SCAN": 4.2, "change_of_the_vacuum_level_from_the_clean_face's_in_r²SCAN_eV": -0.53}, "lines": [{"line": "Al 2p3/2", "atom": "Al1", "which_is": "Al in AlEt3, bonded to 3 C, and to O of the surface", "atoms_like_it_with_itself": 1, "bond_lengths_ang": {"C": [1.95, 1.96, 2.28], "surface O": [1.82]}, "height_over_the_clean_face's_outermost_heavy_atom_ang": 0.2, "binding_energy_eV": {"r²SCAN": 78.7, "HSE06": 78.69, "PBEsol": 78.54}, "shifts": [{"from": "free AlEt3's Al bonded to 3 C", "eV": {"r²SCAN": -0.2, "HSE06": -0.19, "PBEsol": -0.34}, "initial-state_part_in_r²SCAN_eV": 1.01, "final-state_part_in_r²SCAN_eV": -1.21}], "in_r²SCAN": {"bader_charge_without_and_with_the_hole_e": [2.31, 2.36], "species'_gain_of_bader_electrons_with_the_hole": 0.24, "correction_for_the_hole's_images_already_included_eV": 2.85}}, {"line": "C 1s", "atom": "C2", "which_is": "C in AlEt3, bonded to 2 H, C and Al, and to Zn of the surface", "atoms_like_it_with_itself": 1, "bond_lengths_ang": {"H": [1.09, 1.1], "C": [1.54], "Al": [2.28], "surface Zn": [2.09]}, "height_over_the_clean_face's_outermost_heavy_atom_ang": 0.9, "binding_energy_eV": {"r²SCAN": 290.18, "HSE06": 290.24, "PBEsol": 290.21}, "shifts": [{"from": "free AlEt3's C bonded to 2 H, C and Al", "eV": {"r²SCAN": 0.82, "HSE06": 0.85, "PBEsol": 0.73}, "initial-state_part_in_r²SCAN_eV": 2.21, "final-state_part_in_r²SCAN_eV": -1.39}], "in_r²SCAN": {"bader_charge_without_and_with_the_hole_e": [-0.5, -1.24], "species'_gain_of_bader_electrons_with_the_hole": 0.29, "correction_for_the_hole's_images_already_included_eV": 2.9}}, {"line": "C 1s", "atom": "C3", "which_is": "C in AlEt3, bonded to 2 H, C and Al", "atoms_like_it_with_itself": 1, "bond_lengths_ang": {"H": [1.1, 1.1], "C": [1.54], "Al": [1.95]}, "height_over_the_clean_face's_outermost_heavy_atom_ang": 1.0, "binding_energy_eV": {"r²SCAN": 288.88, "HSE06": 288.94, "PBEsol": 288.93}, "shifts": [{"from": "free AlEt3's C bonded to 2 H, C and Al", "eV": {"r²SCAN": -0.48, "HSE06": -0.45, "PBEsol": -0.55}, "initial-state_part_in_r²SCAN_eV": 0.47, "final-state_part_in_r²SCAN_eV": -0.95}], "in_r²SCAN": {"bader_charge_without_and_with_the_hole_e": [-0.71, -1.35], "species'_gain_of_bader_electrons_with_the_hole": 0.11, "correction_for_the_hole's_images_already_included_eV": 2.99}}, {"line": "C 1s", "atom": "C4", "which_is": "C in AlEt3, bonded to 2 H, C and Al", "atoms_like_it_with_itself": 1, "bond_lengths_ang": {"H": [1.1, 1.1], "C": [1.53], "Al": [1.96]}, "height_over_the_clean_face's_outermost_heavy_atom_ang": 0.4, "binding_energy_eV": {"r²SCAN": 289.14, "HSE06": 289.23, "PBEsol": 289.15}, "shifts": [{"from": "free AlEt3's C bonded to 2 H, C and Al", "eV": {"r²SCAN": -0.22, "HSE06": -0.17, "PBEsol": -0.33}, "initial-state_part_in_r²SCAN_eV": 0.97, "final-state_part_in_r²SCAN_eV": -1.19}], "in_r²SCAN": {"bader_charge_without_and_with_the_hole_e": [-0.61, -1.3], "species'_gain_of_bader_electrons_with_the_hole": 0.14, "correction_for_the_hole's_images_already_included_eV": 2.85}}, {"line": "C 1s", "atom": "C5", "which_is": "C in AlEt3, bonded to 3 H and C", "atoms_like_it_with_itself": 2, "bond_lengths_ang": {"H": [1.09, 1.09, 1.1], "C": [1.54]}, "height_over_the_clean_face's_outermost_heavy_atom_ang": 0.6, "binding_energy_eV": {"r²SCAN": 289.73, "HSE06": 289.77, "PBEsol": 289.66}, "shifts": [{"from": "free AlEt3's C bonded to 3 H and C", "eV": {"r²SCAN": -0.61, "HSE06": -0.59, "PBEsol": -0.71}, "initial-state_part_in_r²SCAN_eV": 0.58, "final-state_part_in_r²SCAN_eV": -1.19}], "in_r²SCAN": {"bader_charge_without_and_with_the_hole_e": [0.0, -1.12], "species'_gain_of_bader_electrons_with_the_hole": 0.08, "range_of_the_like_atoms'_initial-state_shifts_from_this_one_eV": [0.0, 0.53], "correction_for_the_hole's_images_already_included_eV": 2.92}}, {"line": "C 1s", "atom": "C6", "which_is": "C in AlEt3, bonded to 3 H and C", "atoms_like_it_with_itself": 1, "bond_lengths_ang": {"H": [1.09, 1.1, 1.11], "C": [1.54]}, "height_over_the_clean_face's_outermost_heavy_atom_ang": 0.7, "binding_energy_eV": {"r²SCAN": 290.99, "HSE06": 291.08, "PBEsol": 290.87}, "shifts": [{"from": "free AlEt3's C bonded to 3 H and C", "eV": {"r²SCAN": 0.64, "HSE06": 0.73, "PBEsol": 0.5}, "initial-state_part_in_r²SCAN_eV": 2.07, "final-state_part_in_r²SCAN_eV": -1.43}], "in_r²SCAN": {"bader_charge_without_and_with_the_hole_e": [0.01, -1.08], "species'_gain_of_bader_electrons_with_the_hole": 0.17, "correction_for_the_hole's_images_already_included_eV": 2.89}}, {"line": "O 1s", "atom": "O7", "which_is": "surface O bonded to 3 Zn, and to Al of the species", "atoms_like_it_with_itself": 1, "bond_lengths_ang": {"Zn": [1.96, 1.97, 2.11], "species Al": [1.82]}, "height_over_the_clean_face's_outermost_heavy_atom_ang": -1.6, "binding_energy_eV": {"r²SCAN": 536.65, "HSE06": 536.62, "PBEsol": 536.7}, "shifts": [{"from": "the substrate's own line", "eV": {"r²SCAN": 0.62, "HSE06": 0.57, "PBEsol": 0.61}, "initial-state_part_in_r²SCAN_eV": 0.44, "final-state_part_in_r²SCAN_eV": 0.18}], "in_r²SCAN": {"bader_charge_without_and_with_the_hole_e": [-1.41, -0.87], "correction_for_the_hole's_images_already_included_eV": 2.66}}, {"line": "Zn 2p3/2", "atom": "Zn8", "which_is": "surface Zn bonded to 3 O, and to C of the species", "atoms_like_it_with_itself": 1, "bond_lengths_ang": {"O": [1.86, 2.04, 2.11], "species C": [2.09]}, "height_over_the_clean_face's_outermost_heavy_atom_ang": -1.0, "binding_energy_eV": {"r²SCAN": 1027.82, "HSE06": 1027.94, "PBEsol": 1027.67}, "shifts": [{"from": "the substrate's own line", "eV": {"r²SCAN": 0.67, "HSE06": 0.64, "PBEsol": 0.68}, "initial-state_part_in_r²SCAN_eV": 0.72, "final-state_part_in_r²SCAN_eV": -0.05}], "in_r²SCAN": {"bader_charge_without_and_with_the_hole_e": [1.18, 1.75], "correction_for_the_hole's_images_already_included_eV": 2.7}}], "agreement_of_the_functionals": {"shifts_whose_sign_they_agree_on": 8, "shifts_whose_sign_they_disagree_on": 0, "their_mean_span": "0.12 eV, or 22% of the shifts' mean size"}, "clean_face's_top_atoms'_binding_energies_in_r²SCAN_eV": ["Zn bonded to 3 O, 3.0 Å deep: 1027.48", "Zn bonded to 3 O, 1.9 Å deep: 1028.13", "O bonded to Ga and In, 0.0 Å deep: 535.19", "O bonded to 2 Ga and Zn, 3.1 Å deep: 536.43", "O bonded to Zn and 2 Ga, 0.9 Å deep: 537.14", "O bonded to Ga, Zn and In, 2.0 Å deep: 536.06", "O bonded to Ga, Zn and In, 2.1 Å deep: 536.50", "O bonded to 3 Ga, 2.8 Å deep: 535.98", "O bonded to 3 Ga, 1.5 Å deep: 537.15", "O bonded to 2 Ga, 0.4 Å deep: 535.70"], "structure": {"about": "In Å, with z along the outward normal. The atoms with lines are numbered, and the rest of the species and the slab's nearest atoms follow.", "cell_ang": [[10.829, 0.0, 0.0], [0.318, 10.751, 0.0], [0.0, 0.0, 24.0]], "atoms": ["Al1 0.00 0.00 0.00", "C2 -2.16 0.24 0.67", "C3 0.68 -1.62 0.86", "C4 0.82 1.77 0.26", "C5 -0.05 -2.89 0.41", "C6 -3.17 1.39 0.49", "O7 -0.24 -0.29 -1.78", "Zn8 -2.22 -0.71 -1.18", "H 0.41 -3.81 0.77", "H -1.10 -2.91 0.74", "H -0.06 -2.98 -0.69", "H 1.74 -1.70 0.61", "H 0.65 -1.54 1.95", "H -2.77 2.22 -0.11", "H -4.10 1.00 0.03", "H -3.50 1.83 1.43", "H -1.42 0.61 1.40", "H -2.63 -0.58 1.22", "C 2.17 1.81 -0.48", "H 2.84 1.03 -0.08", "H 2.03 1.64 -1.55", "H 2.69 2.77 -0.38", "H 0.17 2.58 -0.12", "H 0.97 2.00 1.32", "O -3.24 -2.27 -1.11", "Zn -1.04 1.30 -2.61", "Zn 1.08 -0.54 -3.22", "O -2.96 0.51 -2.64", "Zn -4.28 1.83 -2.01", "In -0.90 -6.04 -1.31", "Ga -6.61 -0.17 -2.00", "O 1.51 -7.40 -3.64", "O 1.05 -5.72 -1.11", "O -3.93 3.66 -2.15", "O -6.12 1.56 -2.35", "O -1.14 3.16 -2.57", "O 0.07 1.14 -4.22", "O -2.39 -5.27 -0.22", "O -6.22 -1.20 -0.54", "O -1.67 -4.47 -2.79", "O -7.86 -0.67 -3.28", "Ga -2.92 -4.05 -1.41", "O 3.69 -6.20 -2.59", "In 3.57 -7.90 -3.86", "Ga 1.85 -5.79 -2.69", "O 0.39 -1.76 -4.59", "Ga -5.08 -2.28 -1.46", "Ga -3.47 0.14 -4.43"]}, "run_times": ["the ground state of a slab in VASP, in PBEsol and then r²SCAN and then HSE06, with its answer to a field (115 atoms): 968 s on 16 vCPUs (AMD EPYC).", "a core hole of a slab in VASP, in PBEsol and then r²SCAN and then HSE06, 8 runs (115 atoms): 907 to 1,366 s each on 16 vCPUs (AMD EPYC)."]}